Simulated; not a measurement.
{"formula": "SiO2", "space_group": "R-3", "property": "relaxed structure and formation energy", "method": {"name": "r²SCAN", "program": "dft", "known_error": "On oxides and halides in our tests, it missed measured formation enthalpies by 0.07 eV per atom and volumes by 1% on average. Its competing phases and elements may have used any of our builds. Put on one zero, their energies agreed within 0.13 meV per atom in nine of ten, but about one magnetic run in fifty ended in another state."}, "notes": ["A learned potential took the relaxation's first steps, and DFT finished it. No distortion of lower symmetry was looked for, except any that an order of spins or orbitals brings, so the crystal may be unstable against one.", "The hull is built from a list of measured and predicted phases of these elements, in the same method. Most of those were relaxed by a learned potential and then loosely by DFT, which in a few left the potential's cell as it was.", "A label such as O1 counts that element's sites, in the structure's order.", "The formation energy is relative to diamond Si and O₂ molecules.", "The gap in r²SCAN is typically 20 to 30% too narrow, by our tests."], "values": {"formation_energy_eV_per_atom": -3.006, "energy_above_hull_meV_per_atom": 16, "cohesive_energy_eV_per_atom": 6.46, "band_gap_eV": 6.44, "gap_is_direct": false, "least_direct_gap_eV": 6.57, "density_g_per_cm3": 1.86, "volume_Å3_per_atom": 17.87, "magnetic_order": "none", "dimensions_of_bonding": 3, "is_polar": false, "nearest_neighbours_Å": {"Si–O": 1.61}, "neighbours": {"Si": "4 O at 1.61 Å [SiO₄ tetrahedron]", "O1": "2 Si at 1.61 Å (150° apart)", "O2": "2 Si at 1.61 Å (145° apart)"}, "shortest_distances_of_other_pairs_Å": {"Si–Si": 3.08}, "lowest_mixture_of_other_formulas": [{"formula": "Si6O13", "space_group": "C2/m", "share_of_atoms": 0.745, "formation_energy_eV_per_atom": -2.693, "structure_is_from": "the Materials Project"}, {"formula": "Si5O8", "space_group": "P1", "share_of_atoms": 0.255, "formation_energy_eV_per_atom": -2.453, "structure_is_from": "the Materials Project"}], "energy_above_that_mixture_meV_per_atom": -374}, "measured": ["Measured on SiO2 (quartz, P3121): band gap 9.0 eV (approximate).", "Measured on SiO2 (phase not stated): band gap 9.0 eV (indirect).", "Measured on SiO2 (amorphous, fused silica): band gap 8.9 eV.", "Measured on SiO2 (phase not stated): cohesive energy 6.43 eV per atom (heats of formation).", "Measured on SiO2 (α-tridymite): cohesive energy 6.3675 eV per atom (0 K).", "Measured on SiO2 (phase not stated): cohesive energy 1864.9 kJ/mol (standard enthalpy of atomization).", "Measured on SiO2 (hexagonal): density 2650 kg/m³ (298 K).", "Measured on SiO2 (hexagonal quartz-like): density 2.65 g/cm³.", "Measured on SiO2 (α-tridymite): density 2.26 g/cm³.", "Measured on SiO2 (α quartz, P3121): formation enthalpy -911 kJ/mol (298.15 K).", "Measured on SiO2 (P3121): formation enthalpy -3.147 eV/atom (298 K, Kubaschewski thermochemical tables).", "Measured on SiO2 (P42/mnm): optical gap 8.75 eV (single crystal, 290 K, optical absorption threshold).", "Measured on SiO2 (P3221): volume 12.56 Å³/atom (diffraction).", "Measured on SiO2 (P3221): volume 12.55 Å³/atom (diffraction)."], "structure": {"cell": {"a": 12.51, "c": 7.118}, "sites": [["Si", "18f", 0.0186, 0.2512, 0.036], ["O", "18f", 0.022, 0.7268, 0.7597], ["O", "18f", 0.0946, 0.8673, 0.0637]], "relaxed_in": "r²SCAN", "before_relaxation": {"source": "a calculated one from the Materials Project", "space_group": "R-3", "cell": {"a": 12.492, "c": 7.113}, "sites": [["Si", "18f", 0.0194, 0.252, 0.0376], ["O", "18f", 0.0205, 0.7268, 0.7568], ["O", "18f", 0.0943, 0.8662, 0.0623]]}}, "notes_on_the_results": {"notes": ["Through its 4 O, Si shares corners with 4 Si (Si–O–Si 145 to 150°).", "The crystal lies 16 meV per atom above another structure of this formula, a measured one (COD 9005017) in space group P3_221. That structure has a formation energy of −3.021 eV per atom and 12.6 Å³ per atom, and is listed with 9 atoms in its primitive cell. On its own mesh of k-points, that structure's gap is 6.6 eV in r²SCAN.", "No moments survive from a start with parallel spins.", "The band gap is indirect, from the zone-boundary point k = (0, 1, 0.5) to Γ. The least direct gap lies at Γ. Here k is in the reciprocal axes of the conventional cell."]}, "run_times": {"relaxation_and_ground_state": ["The learned potential PET-MAD, first guess at the structure, which DFT may not use (18 atoms): 9 s on 4 vCPUs (Intel Xeon).", "r²SCAN single point, 2 runs (18 atoms): 12 s (32 k-points, spin-polarised) and 13 s (135 k-points) on 4 vCPUs (AMD EPYC).", "r²SCAN relaxation (18 atoms, 32 k-points, 6 steps): 6 s on 16 vCPUs (AMD EPYC).", "r²SCAN single point with band energies (18 atoms, 28 k-points, bands at 58 k-points): 14 s on 16 vCPUs (AMD EPYC).", "r²SCAN single point with band energies (18 atoms, 28 k-points, bands at 7 k-points): 7 s on 4 vCPUs (AMD EPYC).", "Together these used 8.1 vCPU-minutes."]}}